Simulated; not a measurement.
{"formula": "TiVPd4", "space_group": "Pmmm", "property": "Bader charges", "method": {"name": "r²SCAN, with Bader's analysis of the density", "program": "our DFT code", "known_error": "In our tests on over 100 crystals, our DFT code's and VASP's mean charges of an element differed by 0.01 e in the median, and by about 0.3 e at most, in perchlorates, where our DFT code's match a calculation with all the electrons."}, "notes": ["Sites are numbered by element in the order of the structure's list, and are given only where an element's atoms differ by 0.05 e or more.", "A Bader charge is not an oxidation state: in a salt it's usually smaller, and in an alloy it also counts how the atoms share the space.", "Our own script averages the atoms' charges, and gives any maximum of the density on a bond between two like atoms of a non-metal or metalloid to those atoms.", "Electrons between the atoms, as in an electride, count as an atom's unless the density has a maximum there.", "The remaining notes are on the crystal's structure and ground state.", "r²SCAN can give a metal moments that are too large, or that the real one lacks, and can choose the wrong order."], "values": {"mean_charges_e": {"Ti": 1.46, "V": 1.16, "Pd": -0.66}, "charges_of_unlike_sites_e": {"Pd1": -0.61, "Pd2": -0.7}, "mean_basin_volumes_Å3": {"Ti": 9.8, "V": 10.5, "Pd": 17.1}}, "structure": {"cell": {"a": 2.832, "b": 3.721, "c": 8.416}, "sites": [["Ti", "1a", 0, 0, 0], ["V", "1h", 0.5, 0.5, 0.5], ["Pd", "2q", 0, 0, 0.3387], ["Pd", "2t", 0.5, 0.5, 0.1629]], "relaxed_in": "r²SCAN", "starting_structure": "a calculated one from the Open Quantum Materials Database"}, "ground_state": {"method": "r²SCAN", "program": "our DFT code", "energy_above_hull_meV_per_atom": 58, "magnetic_order": "antiferromagnetic"}, "run_times": {"this_property": ["Our DFT code, r²SCAN single point with Bader charges (12 atoms, 576 k-points, spin-polarised): 41 s on 16 vCPUs (Intel Xeon)."]}}